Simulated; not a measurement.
{"formula": "Pm(BH4)3", "space_group": "Fm-3c", "property": "band gap", "method": {"name": "HSE06, without phonons or spin–orbit coupling", "program": "our DFT code", "known_error": "In our tests on crystals other than halides to which it gave 4 to 6 eV, HSE06 missed 14 measured band gaps by 0.4 eV on average, nearly always too narrow, and 28 edges of absorption by as much, either way."}, "notes": ["Real 4f levels can lie within the gap, and absorb light below it.", "The remaining notes are on the crystal's structure and ground state.", "Pm is calculated as trivalent, with its 4f electrons held in the core, so their moment and levels are left out. Its PAW file is pslibrary's, regenerated with an added f projector that was set by agreement with VASP."], "values": {"band_gap_eV": 5.8, "gap_type": "direct", "valence_top_at": "Γ", "conduction_bottom_at": "Γ", "least_direct_gap_eV": 5.8}, "structure": {"cell": {"a": 11.318}, "sites": [["Pm", "8b", 0, 0, 0], ["B", "24c", 0.25, 0, 0], ["H", "96i", 0, 0.0902, 0.1903]], "relaxed_in": "r²SCAN", "starting_structure": "a calculated one from the Alexandria database"}, "ground_state": {"method": "r²SCAN", "program": "our DFT code", "energy_above_hull_meV_per_atom": 0, "band_gap_eV": 5.0, "magnetic_order_without_4f_moments": "none"}, "run_times": {"this_property": ["Our DFT code, HSE06 single point with band energies (32 atoms, 16 k-points, bands at 2 k-points): 16 s on 16 vCPUs (AMD EPYC)."]}}